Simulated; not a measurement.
{"formula": "Sr2YSbO6", "space_group": "R-3", "property": "Bader charges", "method": {"name": "r²SCAN, with Bader's analysis of the density", "program": "our DFT code", "known_error": "In our tests on over 100 crystals, our DFT code's and VASP's mean charges of an element differed by 0.01 e in the median, and by about 0.3 e at most, in perchlorates, where our DFT code's match a calculation with all the electrons."}, "notes": ["A Bader charge is not an oxidation state: in a salt it's usually smaller, and in an alloy it also counts how the atoms share the space.", "Our own script averages the atoms' charges, and gives any maximum of the density on a bond between two like atoms of a non-metal or metalloid to those atoms.", "The values leave out spin–orbit coupling.", "The remaining notes are on the crystal's structure and ground state.", "The gap in r²SCAN is typically 20 to 30% too narrow, by our tests."], "caution": "The crystal's structure or ground state is in some doubt; see the notes after the results.", "structure": {"cell": {"a": 5.874, "c": 14.157}, "sites": [["Sr", "6c", 0, 0, 0.254], ["Y", "3a", 0, 0, 0], ["Sb", "3b", 0, 0, 0.5], ["O", "18f", 0.0233, 0.4427, 0.2471]], "relaxed_in": "r²SCAN", "starting_structure": "a calculated one from the Alexandria database"}, "values": {"mean_charges_e": {"Sr": 1.63, "Y": 2.22, "Sb": 3.06, "O": -1.42}, "mean_basin_volumes_Å3": {"Sr": 16.9, "Y": 11.8, "Sb": 8.7, "O": 14.5}}, "ground_state": {"method": "r²SCAN", "program": "our DFT code", "energy_above_hull_meV_per_atom": 7, "magnetic_order": "none"}, "notes_on_the_results": {"notes": ["The remaining notes are on the crystal's structure and ground state.", "The crystal lies 7 meV per atom above another structure of this formula, one from the Materials Project in space group P2_1/c."]}, "run_times": {"this_property": ["Our DFT code, r²SCAN single point with Bader charges (10 atoms, 7×7×7 k-mesh): 13 s on 4 vCPUs (AMD EPYC)."]}}